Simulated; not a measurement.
{"step": "CH2CHCHCH* → CH2CHCHC* + H*", "face": "Ru(10-11)", "about": "Part of a network of reactions for the thermal atomic layer deposition of Ru on itself. The slab was cut from the crystal at rev-vdW-DF2's lattice (a = 2.711, c = 4.276 Å), and is 6.5 Å thick, with its lowest 50% of atoms held. In rev-vdW-DF2 its surface energy is 10% above that of the lowest face that was tried, (0001). In rev-vdW-DF2's tests of this slab with Cl, CO and an adatom, a finer k-mesh than the energies' moved an energy of adsorption by up to 0.02 eV (1.0%), a wider cell (where the site was the same) by 0.008 eV (0.4%), and more held layers by 0.09 eV (4.8%), where the percentages are of those energies' mean size.", "method": "Plane-wave PAW DFT in our DFT code. rev-vdW-DF2 made the structures and vibrations, from starts that learned potentials proposed, and r²SCAN+rVV10, optB88-vdW and RPBE are single points on those structures. optB88-vdW is close kin to rev-vdW-DF2, so their agreement shows little, and RPBE has no dispersion, so it binds large fragments too weakly. A star marks what is adsorbed. Each fragment is alone in its cell on a clean face, where a film that grows is crowded and rough. Energies are electronic, with no zero-point energy unless they say so. The slab is Ru56, with its lowest 28 atoms held, in a cell of 0.93 nm² by 22.5 Å, with a dipole correction. Its k-mesh is 2×2 shifted for structures and 3×3 for energies, which are extrapolated from a Gaussian smearing of 0.2 eV. Each energy had a search for lower electronic states. rev-vdW-DF2's also tested for a magnet, and the other methods have spin only where it found one. Wavenumbers are with the slab held still, so by the reduced mass the stretch of a bond to one of its atoms is too low, by up to about half where that atom is much the lighter. Reactants and products are each at their lowest found, and apart, from runs that aren't among those timed here. Atoms count as bonded within 1.22 times the sum of their covalent radii plus 0.1 Å, and hollows of different stacking aren't told apart.", "search": "The learned potential PET-MAD began 18 scans and 40 guesses with the bonds half made, and refined the lowest, which it also tried at 24 other places. Another learned potential climbed from 32 copies of the lowest tops. DFT tried 4 of the lowest paths, and a lower one may exist. Moves between sites and conformers are taken to be faster than the step. One calculator jumped between all these structures, which is the likely cause of any warning on its trajectory's energy.", "known_errors": ["Against 15 barriers of small molecules on Ru, Rh, Ir and NiAl, derived from measurements (three are those of functionals that match molecular beams, one of them RPBE), the mean absolute error was 0.41 eV (46% of the mean size) in rev-vdW-DF2, 0.50 (55%) in r²SCAN+rVV10, 0.35 (39%) in optB88-vdW and 0.16 (18%) in RPBE. On average rev-vdW-DF2 put the 7 from the gas 0.56 eV (77%) too low, the 5 splittings on the surface 0.29 eV (31%) too low and the 3 recombinations 0.28 eV (22%) too high. In rev-vdW-DF2, 29 differences between them of over 0.2 eV (0.87 on average) were 58% off, and 86% had the right sign. So rev-vdW-DF2 missed our pass mark (0.2 eV and 25%, with differences under 50% off and 85% right in sign). RPBE met it. Trends between faces are barely tested. No measured case had a halogen, a precursor or a large ligand, or was on Mo or a silicide.", "A random 162 steps were searched again on PET-MAD alone, about three times as hard and from another seed. In rev-vdW-DF2 its top was over 0.1 eV lower (about 14% of a typical barrier) in 24, and that much higher in 11. Only 10 of the lower ones were converged saddles that lead to the products, and those were at most 0.5 eV lower.", "As a test of the program alone, VASP made r²SCAN+rVV10 single points on the same structures for 1099 steps of smaller fragments without spin. Its barriers differed from our DFT code's by a mean 0.004 eV (0.6% of their mean size), and by at most 0.03."], "outcome": "The top is a saddle that was converged on DFT's forces, with a negative curvature along its mode. DFT relaxations from its two sides gave the structures before and after it. Those could stop at 0.05 eV/Å, so either may be a shelf and no true minimum.", "top_above_the_reactants_eV": {"rev-vdW-DF2": 0.22, "r²SCAN+rVV10": 0.22, "optB88-vdW": 0.26, "RPBE": 0.24, "range": "0.04 eV, 17% of their mean size (0.04 eV without RPBE)"}, "reaction_energy_eV": {"rev-vdW-DF2": -0.67, "r²SCAN+rVV10": -0.75, "optB88-vdW": -0.57, "RPBE": -0.61, "range": "0.18 eV, 28% of their mean size (0.18 eV without RPBE)", "signs": "agree"}, "rates": {"about": "By transition-state theory, at kT/h over the highest in free energy of the top and the two sides, with no tunnelling, diffusion or count of equivalent paths. Where two fragments meet, a constant is per site, and is to be multiplied by both coverages. The adsorbate's atoms vibrate harmonically on a rigid slab, with imaginary modes and those under 50 cm⁻¹ raised to that, which understates the entropy of what is loosely bound.", "°C": [200, 300, 400], "forward": {"rev-vdW-DF2_zero_point_change_to_the_top_eV": -0.12, "rev-vdW-DF2_prefactor_over_the_top_at_300_°C_per_s": "5.2e+12", "log10_rate_constant_per_s": {"rev-vdW-DF2": [11.6, 11.8, 12.0], "r²SCAN+rVV10": [11.6, 11.9, 12.0], "optB88-vdW": [11.2, 11.5, 11.7], "RPBE": [11.4, 11.7, 11.9], "range": [0.4, 0.4, 0.3], "range_without_RPBE": [0.4, 0.4, 0.3]}}, "backward": {"rev-vdW-DF2_zero_point_change_to_the_top_eV": 0.0, "rev-vdW-DF2_prefactor_over_the_top_at_300_°C_per_s": "1.0e+13", "log10_rate_constant_per_s": {"rev-vdW-DF2": [3.5, 5.2, 6.4], "r²SCAN+rVV10": [2.7, 4.5, 5.8], "optB88-vdW": [4.2, 5.8, 6.9], "RPBE": [4.0, 5.6, 6.8], "range": [1.5, 1.3, 1.1], "range_without_RPBE": [1.5, 1.3, 1.1]}}}, "in_rev-vdW-DF2": {"apart": {"CH2CHCHCH*": "C to 3 Ru; C to 1 Ru (×2); C to 2 Ru", "CH2CHCHC*": "C to 4 Ru; C to 1 Ru (×2); C to 2 Ru; H to 1 Ru", "H*": "H to 3 Ru"}, "along_the_path": {"before": {"eV_against_the_top_on_the_structures_mesh": -0.21, "parting_C1–H2_Å": 1.18, "bonded": "C to 3 Ru; H to 1 Ru (×2); C to 1 Ru (×2); C to 2 Ru"}, "top": {"eV_against_the_top_on_the_structures_mesh": 0.0, "parting_C1–H2_Å": 1.59, "bonded": "C to 3 Ru; H to 1 Ru (×2); C to 1 Ru (×2); C to 2 Ru"}, "after": {"eV_against_the_top_on_the_structures_mesh": -0.63, "parting_C1–H2_Å": 3.2, "bonded": "C to 3 Ru; H to 2 Ru; C to 1 Ru (×2); C to 2 Ru; H to 1 Ru"}}, "at_the_top": {"bonds_to_the_slab_Å": {"C1–Ru(s)": [2.0, 2.06, 2.13], "H2–Ru(s)": [1.68], "C3–Ru(s)": [2.24], "C5–Ru(s)": [2.26], "C7–Ru(s)": [2.21, 2.31], "H8–Ru(s)": [2.0]}, "own_bonds_Å": {"C1–C3": 1.42, "C3–H4": 1.1, "C3–C5": 1.45, "C5–H6": 1.09, "C5–C7": 1.45, "C7–H8": 1.14, "C7–H9": 1.09}, "bader_charge_e": -0.73, "bader_charges_e": {"C1": -0.43, "H2": -0.07, "C3": -0.08, "H4": 0.05, "C5": -0.09, "H6": 0.05, "C7": -0.23, "H8": 0.02, "H9": 0.06}, "work_function_eV": {"clean": 5.2, "with_it": 4.57}, "d_band_centre_of_the_bonded_atoms_when_clean_eV": -1.38, "largest_move_of_a_slab_atom_Å": 0.14, "wavenumbers_cm-1": "798i 156 192 253 314 379 393 435 462 540 618 731 783 849 910 1019 1075 1138 1206 1327 1346 1377 1757 2488 3016 3045 3059", "structure_Å": "C1 0.00 0.00 1.18; H2 1.49 0.03 1.75; C3 -0.67 -1.01 1.93; H4 -0.06 -1.71 2.53; C5 -2.11 -1.12 2.10; H6 -2.42 -1.94 2.74; C7 -3.07 -0.06 1.88; H8 -2.61 0.98 1.91; H9 -3.98 -0.11 2.48; Ru(s) -0.53 -1.48 -0.26; Ru(s) -0.52 1.30 -0.24; Ru(s) 1.75 -0.07 0.08; Ru(s) -3.20 -1.42 0.14; Ru(s) -3.19 1.32 0.03"}}, "run_times": ["a search for a fragment's poses with the learned potential PET-MAD (65 atoms): 235 s on 16 vCPUs (AMD EPYC).", "a search for a step's saddles with the learned potential PET-MAD (65 atoms): 414 s on 16 vCPUs (Intel Xeon).", "rev-vdW-DF2 search for a saddle and its ends in our DFT code, with the learned potential PET-MAD choosing the steps, 2 runs (65 atoms): 331 to 811 s each on 16 vCPUs (AMD EPYC, Intel Xeon).", "rev-vdW-DF2 relaxation of a slab in our DFT code (56 atoms): 27 s on 16 vCPUs (AMD EPYC).", "rev-vdW-DF2 single point on a slab in our DFT code, with a search for lower electronic states, 3 runs (56 to 65 atoms): 19 to 482 s each on 16 vCPUs (AMD EPYC, Intel Xeon).", "r²SCAN+rVV10 single point on a slab in our DFT code, with a search for lower electronic states, 2 runs (56 to 65 atoms): 134 to 533 s each on 16 vCPUs (AMD EPYC, Intel Xeon).", "optB88-vdW single point on a slab in our DFT code, with a search for lower electronic states, 2 runs (56 to 65 atoms): 32 to 45 s each on 16 vCPUs (AMD EPYC).", "RPBE single point on a slab in our DFT code, with a search for lower electronic states, 2 runs (56 to 65 atoms): 56 to 65 s each on 16 vCPUs (AMD EPYC, Intel Xeon).", "searches for saddles and their ends with a learned potential, and not DFT (65 atoms): 24 s on one shared H100.", "rev-vdW-DF2 force constants of an adsorbate by finite differences in our DFT code, 2 runs (65 atoms): 535 to 830 s each on 16 vCPUs (Intel Xeon)."]}